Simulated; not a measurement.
{"formula": "Sc2VCo2", "space_group": "C2/c", "property": "magnetocrystalline anisotropy and orbital moments", "method": {"name": "r²SCAN with spin–orbit coupling, in the projected form, by second variation, summed by tetrahedra, without the spins' canting", "program": "dft", "known_error": "On 20 ferromagnetic metals in our tests, given their measured structures and orders, it had the measured easy direction for 16 and the anisotropy constant within a factor of two for 10, but another order can reverse its sign. r²SCAN has no unique form for spins that can tilt. On 60 random magnets with small cells, in the DFT code but with smearing, older PAW data and coarser k-meshes, the spin–orbit part in its multicollinear form, which we trust less, differed from the projected form's by a median of 21%, and had the other sign for 6."}, "notes": ["In the calculated order, spins are opposed in all of the Co–V pairs at 2.32 Å and in none of the Co–Co pairs at 2.84 Å. The real crystal's pattern can be another.", "The anisotropy is for 0 K, and includes the dipolar energy. We haven't tested the orbital moments against measurements.", "The remaining notes are on the crystal's structure and ground state.", "r²SCAN puts the magnetic metals Cr, Fe and Co too low in energy beside many of their compounds, so one that has been made can seem unstable, most of all where that element is among its competing phases."], "caution": "The crystal's structure or ground state is in some doubt; see the notes after the results.", "structure": {"cell": {"a": 8.895, "b": 5.233, "c": 6.979, "beta": 101.59}, "sites": [["Sc", "8f", 0.1476, 0.1271, 0.1472], ["V", "4e", 0, 0.6053, 0.25], ["Co", "8f", 0.1368, 0.3594, 0.5005]], "relaxed_in": "r²SCAN", "starting_structure": "a calculated one from the Alexandria database"}, "values": {"anisotropy_constant_MJ_per_m3": 0.026, "anisotropy_energy_meV_per_magnetic_atom": 0.0044, "easy_axis": "[0.26 0 1]", "hard_axis": "[1 0 −0.18]", "direction_is_clear_of_the_k_point_error": true, "orbital_moments_μB": {"spins along [0.26 0 1]": {"Sc": -0.002, "V": -0.006, "Co": 0.033}, "spins along b": {"Sc": -0.002, "V": -0.011, "Co": 0.027}}}, "ground_state": {"method": "r²SCAN", "program": "dft", "energy_above_hull_meV_per_atom": 116, "magnetic_order": "ferrimagnetic", "kind_of_order_is_decided_in_this_method": false}, "notes_on_the_results": {"notes": ["Spin–orbit coupling is added to the collinear state by second variation. In r²SCAN the spin moments within atomic spheres are Sc 0.06, V 0.75, Co −0.65 μB. The magnetic atoms are taken to be those of V and Co.", "The easiest direction is [0.26 0 1]. Spins along b cost 0.0044 meV per magnetic atom more, and along [1 0 −0.18], the hardest, 0.0271. The barrier between the first two is K = 0.0264 MJ/m³, to within about 0.0044 from the k-points and how they are summed.", "In meV per magnetic atom, the energy along b less that along [0.26 0 1] is made of +0.0077 from spin–orbit coupling in second variation with smearing, −0.0004 from removing the smearing and −0.0029 from the dipolar fields between the atoms (without a sample's shape). Half the change in each element's spin–orbit energy is Sc −0.0013, V −0.0045, Co +0.0129. That splits what two elements cause together equally between them, and would add up to the first part if second order were exact.", "Orbital moments are means over a site's atoms, projected on orthogonalised (Löwdin) atomic orbitals, in second variation, and positive where parallel to the atom's spin.", "The dipolar part is summed over the spin density of the run without spin–orbit coupling. It leaves out each atom's field on itself, taking an atom to be all the points that lie nearest to it. With touching spheres as the atoms, it would be −0.0033 meV per magnetic atom, in place of −0.0029.", "In its projected form, r²SCAN sees the spin density only along the direction that is being tested, so a tilt of the spins away from that direction has no exchange field. Symmetry lets the spins cant when they lie along some of these directions. The projected form leaves out the energy of that canting, which can exceed the whole anisotropy, and reverse its sign.", "The moments in this calculation differ from the ground state's by up to 0.10 μB, so it may be in another electronic state, with another anisotropy.", "The finest k-mesh has 1,960 points. The directions' energies are summed on it by tetrahedra, which have no smearing but converge more slowly with the k-mesh. The density, the spin and orbital moments and the elements' shares have a Gaussian smearing of 0.1 eV. The PAW data and the cutoff, of 561 eV, are the defaults of the DFT code.", "The remaining notes are on the crystal's structure and ground state.", "The magnetic order is undecided, since the lowest states are too close to rank with confidence. DFT often gives a metal weak moments that the real one lacks, so this one's may not be real."]}, "run_times": {"this_property": ["r²SCAN single point (10 atoms, 245 k-points, spin-polarised): 74 s on 4 vCPUs (Intel Xeon).", "NumPy and SciPy, dipolar sum over the spin density: 6 s on 4 vCPUs (Intel Xeon).", "r²SCAN single point with force-theorem magnetic anisotropy, continued from the converged state (10 atoms, 245 k-points, 1,960-point k-mesh for the non-self-consistent bands, spin-polarised): 7.1 min on 4 vCPUs (Intel Xeon).", "Together these used 34 vCPU-minutes."]}}